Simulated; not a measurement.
{"material": "amorphous Ga₀.₆Ti₀.₄O₁.₇ on 4H-SiC", "family": "amorphous insulators on GaN and silicon carbide", "design": {"channel": "4H-SiC", "host": "Ga", "guest": "Ti", "share": 0.4, "nitrogen": 0}, "what": "one periodic stack of amorphous Ga₀.₆Ti₀.₄O₁.₇ and 4H-SiC(0001), with two interfaces", "formula": "Ga24Ti16C120H24O80Si120", "method": "Quenched from the melt with the learned potential PET-MAD, and partly relaxed in r²SCAN with the channel's inner planes held. The barriers use this stack's line-up, HSE06 edges for the channel, and dielectric-dependent PBE0 edges for the vibrating glass. The channel is two mirrored halves, whose backs are capped with hydrogen and face each other across a gap.", "check_against_measurements": {"summary": "Barriers for holes were compared with 18 photoemission values from three groups, mostly of simple oxides on GaN. A change of insulator within one group's values was 0.63 eV off, against 1.03 eV for predicting no change, but among the metal oxides alone it was hardly better than predicting no change. Barriers for electrons failed the same check (1.6 eV off, no better than no change), and oxynitrides, the interface's own dipole and the other properties are unchecked.", "properties": {"barrier for holes": {"bar": "missed, with an error in a change of 0.63 eV, where 0.5 was allowed and predicting no change gives 1.03", "least_change_taken_as_resolved": "0.65 eV"}}, "failed": {"barrier for electrons": "an error in a change of 1.63 eV, against a bar of 0.50 and 1.60 for predicting no change"}}, "known_limit": "Against 12 measured cases on GaN and SiC, ten of this method's conduction edges were within about 0.8 eV, as often high as low. MgO's was about 3 eV too low, and that of an oxide of Al and Ti 1.5 eV too high. So a change in the barrier for electrons between insulators was no better than predicting none.", "caveats": ["By our own rule, a cell is partly crystallised if its cations' strongest Bragg peak is over half a perfect crystal's. Glassy ones have 0.15 to 0.4 of it, and some lie between.", "The hybrid's gaps of these glasses can miss those of real films by about 2 eV either way. Silica's is 9.9 eV against a measured 8.9 (Afanas'ev and Stesmans, 2000), and MgO's barriers on GaN are 2.3 eV for holes and 0.1 for electrons, against a measured 1.2 and 2.8 (Supardan and colleagues, 2019)."], "quench_ps": 14.4, "partly_crystallised": false, "strongest_bragg_peak_of_the_cations": 0.281, "barriers_ev": {"electrons": -0.247, "holes": 2.676}, "r2scan_gap_at_one_k_point_ev": 1.403, "largest_force_left_ev_angstrom": 0.097, "structure_from_learned_potential": {"lattice_angstrom": [[9.228, 5.328, 0.0], [-9.228, 5.328, 0.0], [0.0, 0.0, 45.137]], "sites_fractional": [["Si", 0.0005, 0.5039, 0.6056], ["Si", 0.1679, 0.8373, 0.6073], ["Si", 0.0012, 0.0029, 0.6083], ["Si", 0.1679, 0.3363, 0.6071], ["Si", 0.3343, 0.67, 0.6093], ["Si", 0.3336, 0.1664, 0.607], ["Si", 0.5042, 0.501, 0.6082], ["Si", 0.6652, 0.8319, 0.6062], ["Si", 0.5004, 0.002, 0.6082], ["Si", 0.6678, 0.3347, 0.6073], ["Si", 0.8336, 0.6693, 0.6073], ["Si", 0.8351, 0.1706, 0.6059], ["C", 0.1687, 0.6696, 0.5936], ["C", 0.3353, 0.0021, 0.593], ["C", 0.1679, 0.169, 0.5936], ["C", 0.3368, 0.5031, 0.5947], ["C", 0.4998, 0.8352, 0.5939], ["C", 0.5006, 0.334, 0.5937], ["C", 0.6667, 0.6664, 0.5927], ["C", 0.8332, 0.0013, 0.5939], ["C", 0.6665, 0.1679, 0.5932], ["C", 0.8321, 0.5022, 0.5929], ["C", 0.9995, 0.8353, 0.5936], ["C", 0.0024, 0.3363, 0.5925], ["Si", 0.1675, 0.6674, 0.5517], ["Si", 0.3338, 0.0004, 0.5515], ["Si", 0.1668, 0.1669, 0.5517], ["Si", 0.3342, 0.5008, 0.5521], ["Si", 0.4994, 0.8335, 0.5518], ["Si", 0.5001, 0.3335, 0.5516], ["Si", 0.6664, 0.6661, 0.5513], ["Si", 0.8333, 0.0, 0.5516], ["Si", 0.6661, 0.1666, 0.5515], ["Si", 0.8328, 0.5005, 0.5513], ["Si", 0.9997, 0.8336, 0.5518], ["Si", 0.0006, 0.3338, 0.5511], ["C", 0.1667, 0.5, 0.5375], ["C", 0.3333, 0.8333, 0.5375], ["C", 0.1667, 1.0, 0.5375], ["C", 0.3333, 0.3333, 0.5375], ["C", 0.5, 0.6667, 0.5375], ["C", 0.5, 0.1667, 0.5375], ["C", 0.6667, 0.5, 0.5375], ["C", 0.8333, 0.8333, 0.5375], ["C", 0.6667, 1.0, 0.5375], ["C", 0.8333, 0.3333, 0.5375], ["C", 0.0, 0.6667, 0.5375], ["C", 0.0, 0.1667, 0.5375], ["Si", 0.1667, 0.5, 0.4956], ["Si", 0.3333, 0.8333, 0.4956], ["Si", 0.1667, 1.0, 0.4956], ["Si", 0.3333, 0.3333, 0.4956], ["Si", 0.5, 0.6667, 0.4956], ["Si", 0.5, 0.1667, 0.4956], ["Si", 0.6667, 0.5, 0.4956], ["Si", 0.8333, 0.8333, 0.4956], ["Si", 0.6667, 1.0, 0.4956], ["Si", 0.8333, 0.3333, 0.4956], ["Si", 0.0, 0.6667, 0.4956], ["Si", 0.0, 0.1667, 0.4956], ["C", 0.1667, 0.6667, 0.4816], ["C", 0.3333, 0.0, 0.4816], ["C", 0.1667, 0.1667, 0.4816], ["C", 0.3333, 0.5, 0.4816], ["C", 0.5, 0.8333, 0.4816], ["C", 0.5, 0.3333, 0.4816], ["C", 0.6667, 0.6667, 0.4816], ["C", 0.8333, 0.0, 0.4816], ["C", 0.6667, 0.1667, 0.4816], ["C", 0.8333, 0.5, 0.4816], ["C", 0.0, 0.8333, 0.4816], ["C", 0.0, 0.3333, 0.4816], ["Si", 0.1667, 0.6667, 0.4398], ["Si", 0.3333, 0.0, 0.4398], ["Si", 0.1667, 0.1667, 0.4398], ["Si", 0.3333, 0.5, 0.4398], ["Si", 0.5, 0.8333, 0.4398], ["Si", 0.5, 0.3333, 0.4398], ["Si", 0.6667, 0.6667, 0.4398], ["Si", 0.8333, 0.0, 0.4398], ["Si", 0.6667, 0.1667, 0.4398], ["Si", 0.8333, 0.5, 0.4398], ["Si", 0.0, 0.8333, 0.4398], ["Si", 0.0, 0.3333, 0.4398], ["C", 1.0, 0.5, 0.426], ["C", 0.1667, 0.8333, 0.426], ["C", 0.0, 0.0, 0.426], ["C", 0.1667, 0.3333, 0.426], ["C", 0.3333, 0.6667, 0.426], ["C", 0.3333, 0.1667, 0.426], ["C", 0.5, 0.5, 0.426], ["C", 0.6667, 0.8333, 0.426], ["C", 0.5, 1.0, 0.426], ["C", 0.6667, 0.3333, 0.426], ["C", 0.8333, 0.6667, 0.426], ["C", 0.8333, 0.1667, 0.426], ["Si", 1.0, 0.5, 0.384], ["Si", 0.1667, 0.8333, 0.384], ["Si", 0.0, 0.0, 0.384], ["Si", 0.1667, 0.3333, 0.384], ["Si", 0.3333, 0.6667, 0.384], ["Si", 0.3333, 0.1667, 0.384], ["Si", 0.5, 0.5, 0.384], ["Si", 0.6667, 0.8333, 0.384], ["Si", 0.5, 1.0, 0.384], ["Si", 0.6667, 0.3333, 0.384], ["Si", 0.8333, 0.6667, 0.384], ["Si", 0.8333, 0.1667, 0.384], ["C", 0.1667, 0.6667, 0.37], ["C", 0.3333, 0.0, 0.37], ["C", 0.1667, 0.1667, 0.37], ["C", 0.3333, 0.5, 0.37], ["C", 0.5, 0.8333, 0.37], ["C", 0.5, 0.3333, 0.37], ["C", 0.6667, 0.6667, 0.37], ["C", 0.8333, 0.0, 0.37], ["C", 0.6667, 0.1667, 0.37], ["C", 0.8333, 0.5, 0.37], ["C", 0.0, 0.8333, 0.37], ["C", 0.0, 0.3333, 0.37], ["H", 0.1667, 0.6667, 0.3463], ["H", 0.3333, 0.0, 0.3463], ["H", 0.1667, 0.1667, 0.3463], ["H", 0.3333, 0.5, 0.3463], ["H", 0.5, 0.8333, 0.3463], ["H", 0.5, 0.3333, 0.3463], ["H", 0.6667, 0.6667, 0.3463], ["H", 0.8333, 0.0, 0.3463], ["H", 0.6667, 0.1667, 0.3463], ["H", 0.8333, 0.5, 0.3463], ["H", 0.0, 0.8333, 0.3463], ["H", 0.0, 0.3333, 0.3463], ["Si", 0.9936, 0.4988, 0.9997], ["Si", 0.1608, 0.8323, 0.0001], ["Si", 0.9995, 0.0001, 0.0002], ["Si", 0.164, 0.3319, 0.0004], ["Si", 0.3295, 0.6657, 0.9994], ["Si", 0.329, 0.1662, 0.9994], ["Si", 0.4987, 0.5001, 0.0014], ["Si", 0.6647, 0.8338, 0.9986], ["Si", 0.5003, 0.0046, 0.9982], ["Si", 0.6651, 0.3343, 0.0007], ["Si", 0.829, 0.6656, 0.0001], ["Si", 0.8305, 0.1655, 0.9989], ["C", 0.1621, 0.6655, 0.0137], ["C", 0.3304, 0.9992, 0.0127], ["C", 0.1642, 0.1662, 0.0146], ["C", 0.3303, 0.4996, 0.014], ["C", 0.4978, 0.8346, 0.0126], ["C", 0.497, 0.331, 0.014], ["C", 0.6655, 0.6685, 0.0142], ["C", 0.8324, 1.0, 0.0132], ["C", 0.6658, 0.1676, 0.0141], ["C", 0.8305, 0.5007, 0.0143], ["C", 0.9961, 0.8327, 0.0141], ["C", 0.9973, 0.3337, 0.0131], ["Si", 0.1659, 0.6665, 0.0555], ["Si", 0.3331, 0.9998, 0.0551], ["Si", 0.1662, 0.1665, 0.0559], ["Si", 0.3326, 0.5, 0.0557], ["Si", 0.4998, 0.8338, 0.0549], ["Si", 0.4993, 0.3324, 0.0557], ["Si", 0.6669, 0.6675, 0.0557], ["Si", 0.8331, 1.0, 0.0552], ["Si", 0.6665, 0.1665, 0.0555], ["Si", 0.833, 0.5002, 0.0559], ["Si", 0.9993, 0.8332, 0.0558], ["Si", 0.9994, 0.3334, 0.0553], ["C", 0.1667, 0.5, 0.0696], ["C", 0.3333, 0.8333, 0.0696], ["C", 0.1667, 1.0, 0.0696], ["C", 0.3333, 0.3333, 0.0696], ["C", 0.5, 0.6667, 0.0696], ["C", 0.5, 0.1667, 0.0696], ["C", 0.6667, 0.5, 0.0696], ["C", 0.8333, 0.8333, 0.0696], ["C", 0.6667, 1.0, 0.0696], ["C", 0.8333, 0.3333, 0.0696], ["C", 0.0, 0.6667, 0.0696], ["C", 0.0, 0.1667, 0.0696], ["Si", 0.1667, 0.5, 0.1116], ["Si", 0.3333, 0.8333, 0.1116], ["Si", 0.1667, 1.0, 0.1116], ["Si", 0.3333, 0.3333, 0.1116], ["Si", 0.5, 0.6667, 0.1116], ["Si", 0.5, 0.1667, 0.1116], ["Si", 0.6667, 0.5, 0.1116], ["Si", 0.8333, 0.8333, 0.1116], ["Si", 0.6667, 1.0, 0.1116], ["Si", 0.8333, 0.3333, 0.1116], ["Si", 0.0, 0.6667, 0.1116], ["Si", 0.0, 0.1667, 0.1116], ["C", 0.1667, 0.6667, 0.1255], ["C", 0.3333, 0.0, 0.1255], ["C", 0.1667, 0.1667, 0.1255], ["C", 0.3333, 0.5, 0.1255], ["C", 0.5, 0.8333, 0.1255], ["C", 0.5, 0.3333, 0.1255], ["C", 0.6667, 0.6667, 0.1255], ["C", 0.8333, 0.0, 0.1255], ["C", 0.6667, 0.1667, 0.1255], ["C", 0.8333, 0.5, 0.1255], ["C", 0.0, 0.8333, 0.1255], ["C", 0.0, 0.3333, 0.1255], ["Si", 0.1667, 0.6667, 0.1674], ["Si", 0.3333, 0.0, 0.1674], ["Si", 0.1667, 0.1667, 0.1674], ["Si", 0.3333, 0.5, 0.1674], ["Si", 0.5, 0.8333, 0.1674], ["Si", 0.5, 0.3333, 0.1674], ["Si", 0.6667, 0.6667, 0.1674], ["Si", 0.8333, 0.0, 0.1674], ["Si", 0.6667, 0.1667, 0.1674], ["Si", 0.8333, 0.5, 0.1674], ["Si", 0.0, 0.8333, 0.1674], ["Si", 0.0, 0.3333, 0.1674], ["C", 1.0, 0.5, 0.1812], ["C", 0.1667, 0.8333, 0.1812], ["C", 0.0, 0.0, 0.1812], ["C", 0.1667, 0.3333, 0.1812], ["C", 0.3333, 0.6667, 0.1812], ["C", 0.3333, 0.1667, 0.1812], ["C", 0.5, 0.5, 0.1812], ["C", 0.6667, 0.8333, 0.1812], ["C", 0.5, 1.0, 0.1812], ["C", 0.6667, 0.3333, 0.1812], ["C", 0.8333, 0.6667, 0.1812], ["C", 0.8333, 0.1667, 0.1812], ["Si", 1.0, 0.5, 0.2231], ["Si", 0.1667, 0.8333, 0.2231], ["Si", 0.0, 0.0, 0.2231], ["Si", 0.1667, 0.3333, 0.2231], ["Si", 0.3333, 0.6667, 0.2231], ["Si", 0.3333, 0.1667, 0.2231], ["Si", 0.5, 0.5, 0.2231], ["Si", 0.6667, 0.8333, 0.2231], ["Si", 0.5, 1.0, 0.2231], ["Si", 0.6667, 0.3333, 0.2231], ["Si", 0.8333, 0.6667, 0.2231], ["Si", 0.8333, 0.1667, 0.2231], ["C", 0.1667, 0.6667, 0.2371], ["C", 0.3333, 0.0, 0.2371], ["C", 0.1667, 0.1667, 0.2371], ["C", 0.3333, 0.5, 0.2371], ["C", 0.5, 0.8333, 0.2371], ["C", 0.5, 0.3333, 0.2371], ["C", 0.6667, 0.6667, 0.2371], ["C", 0.8333, 0.0, 0.2371], ["C", 0.6667, 0.1667, 0.2371], ["C", 0.8333, 0.5, 0.2371], ["C", 0.0, 0.8333, 0.2371], ["C", 0.0, 0.3333, 0.2371], ["H", 0.1667, 0.6667, 0.2608], ["H", 0.3333, 0.0, 0.2608], ["H", 0.1667, 0.1667, 0.2608], ["H", 0.3333, 0.5, 0.2608], ["H", 0.5, 0.8333, 0.2608], ["H", 0.5, 0.3333, 0.2608], ["H", 0.6667, 0.6667, 0.2608], ["H", 0.8333, 0.0, 0.2608], ["H", 0.6667, 0.1667, 0.2608], ["H", 0.8333, 0.5, 0.2608], ["H", 0.0, 0.8333, 0.2608], ["H", 0.0, 0.3333, 0.2608], ["O", 0.5096, 0.9627, 0.7963], ["Ga", 0.573, 0.0514, 0.6825], ["O", 0.6723, 0.3333, 0.6442], ["Ga", 0.2717, 0.3207, 0.8778], ["O", 0.277, 0.0036, 0.8117], ["O", 0.6193, 0.4088, 0.6986], ["O", 0.9149, 0.7798, 0.7997], ["O", 0.4357, 0.7761, 0.8639], ["O", 0.8221, 0.8599, 0.6917], ["O", 0.5052, 0.663, 0.9127], ["O", 0.2888, 0.5537, 0.7021], ["O", 0.1394, 0.8173, 0.9634], ["O", 0.9167, 0.5509, 0.7931], ["O", 0.0662, 0.1496, 0.9054], ["Ga", 0.1713, 0.8642, 0.724], ["O", 0.5248, 0.6615, 0.8099], ["O", 0.0061, 0.8189, 0.8604], ["Ti", 0.8473, 0.3414, 0.6629], ["O", 0.5252, 0.4977, 0.6452], ["Ga", 0.4128, 0.6681, 0.7774], ["O", 0.2153, 0.6924, 0.9086], ["O", 0.3972, 0.2475, 0.7478], ["O", 0.7093, 0.7467, 0.8624], ["O", 0.6606, 0.5079, 0.9097], ["O", 0.8461, 0.8704, 0.9128], ["Ti", 0.0001, 0.9854, 0.8813], ["Ga", 0.5695, 0.2854, 0.7312], ["O", 0.9602, 0.3146, 0.8406], ["O", 0.6554, 0.9926, 0.8467], ["Ti", 0.861, 0.6563, 0.7636], ["O", 0.4932, 0.0012, 0.6444], ["O", 0.8243, 0.1618, 0.9631], ["Ga", 0.3643, 0.7329, 0.6832], ["O", 0.5044, 0.5023, 0.9665], ["O", 0.3414, 0.3484, 0.6927], ["O", 0.456, 0.1355, 0.691], ["Ti", 0.8054, 0.4791, 0.9329], ["O", 0.9577, 0.6532, 0.9156], ["O", 0.2145, 0.4641, 0.8764], ["Ga", 0.8976, 0.2259, 0.719], ["O", 0.2063, 0.1409, 0.8613], ["O", 0.1476, 0.9834, 0.6972], ["O", 0.3348, 0.6688, 0.645], ["O", 0.0154, 0.9975, 0.9632], ["O", 0.769, 0.3161, 0.9154], ["O", 0.5854, 0.6494, 0.7044], ["Ti", 0.2904, 0.1318, 0.777], ["Ga", 0.3107, 0.8734, 0.7908], ["Ga", 0.5005, 0.4967, 0.9283], ["O", 0.0028, 0.7154, 0.7383], ["O", 0.1717, 0.8496, 0.6426], ["Ga", 0.652, 0.5601, 0.8706], ["O", 0.7402, 0.2099, 0.6954], ["O", 0.4013, 0.5084, 0.7604], ["O", 0.6369, 0.179, 0.7522], ["O", 0.1553, 0.3119, 0.964], ["O", 0.005, 0.0154, 0.6435], ["O", 0.0801, 0.6284, 0.8487], ["Ga", 0.9192, 0.9421, 0.7822], ["O", 0.3144, 0.9265, 0.8745], ["Ti", 0.688, 0.8426, 0.7241], ["O", 0.5121, 0.0281, 0.9624], ["Ti", 0.4831, 0.3275, 0.6713], ["Ga", 0.3196, 0.0691, 0.8498], ["O", 0.5238, 0.1618, 0.8566], ["Ti", 0.1639, 0.371, 0.6825], ["O", 0.9244, 0.0415, 0.8497], ["O", 0.7834, 0.0349, 0.7341], ["O", 0.6689, 0.8352, 0.963], ["O", 0.1657, 0.3429, 0.6437], ["O", 0.6785, 0.3424, 0.9643], ["O", 0.9324, 0.3274, 0.7542], ["Ga", 0.3431, 0.6426, 0.8941], ["Ga", 0.6167, 0.3085, 0.8283], ["O", 0.9863, 0.5074, 0.9626], ["Ti", 0.8373, 0.1231, 0.8313], ["Ga", 0.4226, 0.4562, 0.8172], ["Ga", 0.6645, 0.8496, 0.9237], ["O", 0.8098, 0.0305, 0.7939], ["O", 0.2408, 0.4367, 0.8177], ["Ga", 0.1171, 0.7633, 0.8841], ["O", 0.5536, 0.8779, 0.6948], ["O", 0.2593, 0.6867, 0.7893], ["Ga", 0.4161, 0.4997, 0.7211], ["O", 0.276, 0.9594, 0.7576], ["O", 0.5495, 0.8278, 0.7543], ["Ti", 0.6964, 0.7015, 0.667], ["O", 0.8374, 0.191, 0.6422], ["O", 0.0378, 0.1854, 0.7004], ["O", 0.6103, 0.9861, 0.9088], ["O", 0.311, 0.1661, 0.9634], ["Ti", 0.1757, 0.1864, 0.9409], ["O", 0.3412, 0.1677, 0.6437], ["O", 0.7239, 0.458, 0.7539], ["Ti", 0.5134, 0.9806, 0.8742], ["Ga", 0.5897, 0.7848, 0.8421], ["Ti", 0.9689, 0.8272, 0.9373], ["Ga", 0.0044, 0.0127, 0.6833], ["Ti", 0.6472, 0.0252, 0.7696], ["O", 0.8198, 0.6714, 0.644], ["Ga", 0.9333, 0.6633, 0.8304], ["O", 0.4527, 0.3013, 0.8081], ["O", 0.0023, 0.3932, 0.6912], ["O", 0.6573, 0.8085, 0.6424], ["Ti", 0.1279, 0.4794, 0.8402], ["O", 0.7406, 0.5003, 0.8427], ["O", 0.8009, 0.8011, 0.7529], ["Ga", 0.2853, 0.9898, 0.669], ["O", 0.2806, 0.8373, 0.696], ["O", 0.4551, 0.4469, 0.8587], ["O", 0.3353, 0.3345, 0.9161], ["O", 0.1113, 0.9305, 0.9108], ["Ga", 0.1573, 0.6647, 0.9473], ["O", 0.833, 0.6642, 0.9634], ["O", 0.9814, 0.4958, 0.6414], ["O", 0.3105, 0.6575, 0.9636], ["Ga", 0.6767, 0.1623, 0.9427], ["O", 0.7315, 0.2497, 0.8078], ["O", 0.105, 0.0885, 0.775], ["Ti", 0.8159, 0.3679, 0.7746]]}, "structure_after_r2scan": {"lattice_angstrom": [[9.228, 5.328, 0.0], [-9.228, 5.328, 0.0], [0.0, 0.0, 45.137]], "sites_fractional": [["Si", 0.0009, 0.5022, 0.6058], ["Si", 0.1682, 0.8357, 0.6075], ["Si", 0.0024, 0.0016, 0.6084], ["Si", 0.1686, 0.3348, 0.607], ["Si", 0.3349, 0.668, 0.6091], ["Si", 0.3347, 0.1646, 0.6074], ["Si", 0.5049, 0.5001, 0.6079], ["Si", 0.6666, 0.8315, 0.6059], ["Si", 0.5007, 0.9994, 0.6078], ["Si", 0.6684, 0.3332, 0.6072], ["Si", 0.835, 0.6684, 0.6068], ["Si", 0.8354, 0.1692, 0.6059], ["C", 0.1689, 0.6681, 0.5939], ["C", 0.3357, 0.0006, 0.5932], ["C", 0.1691, 0.1677, 0.594], ["C", 0.3372, 0.5015, 0.5946], ["C", 0.5005, 0.8336, 0.5937], ["C", 0.5011, 0.3326, 0.594], ["C", 0.6676, 0.6657, 0.5927], ["C", 0.8346, 0.0008, 0.5939], ["C", 0.6669, 0.1665, 0.5933], ["C", 0.833, 0.5009, 0.5931], ["C", 0.0009, 0.8346, 0.5936], ["C", 0.0029, 0.335, 0.5927], ["Si", 0.1673, 0.667, 0.5518], ["Si", 0.3338, 0.0001, 0.5515], ["Si", 0.1671, 0.1666, 0.5517], ["Si", 0.3343, 0.5005, 0.552], ["Si", 0.4996, 0.8332, 0.5517], ["Si", 0.5001, 0.3331, 0.5516], ["Si", 0.6665, 0.666, 0.5511], ["Si", 0.8336, 0.0, 0.5516], ["Si", 0.6661, 0.1663, 0.5514], ["Si", 0.8329, 0.5003, 0.5513], ["Si", 1.0, 0.8335, 0.5517], ["Si", 0.0007, 0.3336, 0.5511], ["C", 0.1667, 0.5, 0.5375], ["C", 0.3333, 0.8333, 0.5375], ["C", 0.1667, 1.0, 0.5375], ["C", 0.3333, 0.3333, 0.5375], ["C", 0.5, 0.6667, 0.5375], ["C", 0.5, 0.1667, 0.5375], ["C", 0.6667, 0.5, 0.5375], ["C", 0.8333, 0.8333, 0.5375], ["C", 0.6667, 1.0, 0.5375], ["C", 0.8333, 0.3333, 0.5375], ["C", 0.0, 0.6667, 0.5375], ["C", 0.0, 0.1667, 0.5375], ["Si", 0.1667, 0.5, 0.4956], ["Si", 0.3333, 0.8333, 0.4956], ["Si", 0.1667, 1.0, 0.4956], ["Si", 0.3333, 0.3333, 0.4956], ["Si", 0.5, 0.6667, 0.4956], ["Si", 0.5, 0.1667, 0.4956], ["Si", 0.6667, 0.5, 0.4956], ["Si", 0.8333, 0.8333, 0.4956], ["Si", 0.6667, 1.0, 0.4956], ["Si", 0.8333, 0.3333, 0.4956], ["Si", 0.0, 0.6667, 0.4956], ["Si", 0.0, 0.1667, 0.4956], ["C", 0.1667, 0.6667, 0.4816], ["C", 0.3333, 0.0, 0.4816], ["C", 0.1667, 0.1667, 0.4816], ["C", 0.3333, 0.5, 0.4816], ["C", 0.5, 0.8333, 0.4816], ["C", 0.5, 0.3333, 0.4816], ["C", 0.6667, 0.6667, 0.4816], ["C", 0.8333, 0.0, 0.4816], ["C", 0.6667, 0.1667, 0.4816], ["C", 0.8333, 0.5, 0.4816], ["C", 0.0, 0.8333, 0.4816], ["C", 0.0, 0.3333, 0.4816], ["Si", 0.1667, 0.6667, 0.4398], ["Si", 0.3333, 0.0, 0.4398], ["Si", 0.1667, 0.1667, 0.4398], ["Si", 0.3333, 0.5, 0.4398], ["Si", 0.5, 0.8333, 0.4398], ["Si", 0.5, 0.3333, 0.4398], ["Si", 0.6667, 0.6667, 0.4398], ["Si", 0.8333, 0.0, 0.4398], ["Si", 0.6667, 0.1667, 0.4398], ["Si", 0.8333, 0.5, 0.4398], ["Si", 0.0, 0.8333, 0.4398], ["Si", 0.0, 0.3333, 0.4398], ["C", 1.0, 0.5, 0.426], ["C", 0.1667, 0.8333, 0.426], ["C", 0.0, 0.0, 0.426], ["C", 0.1667, 0.3333, 0.426], ["C", 0.3333, 0.6667, 0.426], ["C", 0.3333, 0.1667, 0.426], ["C", 0.5, 0.5, 0.426], ["C", 0.6667, 0.8333, 0.426], ["C", 0.5, 1.0, 0.426], ["C", 0.6667, 0.3333, 0.426], ["C", 0.8333, 0.6667, 0.426], ["C", 0.8333, 0.1667, 0.426], ["Si", 1.0, 0.5, 0.384], ["Si", 0.1667, 0.8333, 0.384], ["Si", 0.0, 0.0, 0.384], ["Si", 0.1667, 0.3333, 0.384], ["Si", 0.3333, 0.6667, 0.384], ["Si", 0.3333, 0.1667, 0.384], ["Si", 0.5, 0.5, 0.384], ["Si", 0.6667, 0.8333, 0.384], ["Si", 0.5, 1.0, 0.384], ["Si", 0.6667, 0.3333, 0.384], ["Si", 0.8333, 0.6667, 0.384], ["Si", 0.8333, 0.1667, 0.384], ["C", 0.1667, 0.6667, 0.37], ["C", 0.3333, 0.0, 0.37], ["C", 0.1667, 0.1667, 0.37], ["C", 0.3333, 0.5, 0.37], ["C", 0.5, 0.8333, 0.37], ["C", 0.5, 0.3333, 0.37], ["C", 0.6667, 0.6667, 0.37], ["C", 0.8333, 0.0, 0.37], ["C", 0.6667, 0.1667, 0.37], ["C", 0.8333, 0.5, 0.37], ["C", 0.0, 0.8333, 0.37], ["C", 0.0, 0.3333, 0.37], ["H", 0.1667, 0.6667, 0.3463], ["H", 0.3333, 0.0, 0.3463], ["H", 0.1667, 0.1667, 0.3463], ["H", 0.3333, 0.5, 0.3463], ["H", 0.5, 0.8333, 0.3463], ["H", 0.5, 0.3333, 0.3463], ["H", 0.6667, 0.6667, 0.3463], ["H", 0.8333, 0.0, 0.3463], ["H", 0.6667, 0.1667, 0.3463], ["H", 0.8333, 0.5, 0.3463], ["H", 0.0, 0.8333, 0.3463], ["H", 0.0, 0.3333, 0.3463], ["Si", 0.9951, 0.4979, 1.0], ["Si", 0.1625, 0.8309, 0.0], ["Si", 0.0003, 0.9988, 0.0002], ["Si", 0.1645, 0.3315, 0.0007], ["Si", 0.3308, 0.6652, 0.9995], ["Si", 0.3302, 0.1662, 0.9994], ["Si", 0.4994, 0.4994, 0.001], ["Si", 0.6652, 0.8326, 0.9986], ["Si", 0.5012, 0.0037, 0.9982], ["Si", 0.6662, 0.3338, 0.001], ["Si", 0.8299, 0.6647, 0.0002], ["Si", 0.8317, 0.1645, 0.9993], ["C", 0.1635, 0.6649, 0.0138], ["C", 0.3312, 0.9988, 0.0124], ["C", 0.1649, 0.1655, 0.0144], ["C", 0.3315, 0.499, 0.0137], ["C", 0.4987, 0.8341, 0.0124], ["C", 0.4979, 0.3309, 0.0138], ["C", 0.6657, 0.6672, 0.014], ["C", 0.8332, 0.9988, 0.0131], ["C", 0.6665, 0.1669, 0.0141], ["C", 0.8317, 0.5002, 0.0143], ["C", 0.9975, 0.8318, 0.0139], ["C", 0.9982, 0.3329, 0.0133], ["Si", 0.166, 0.6663, 0.0556], ["Si", 0.3331, 0.9997, 0.0551], ["Si", 0.1663, 0.1663, 0.0559], ["Si", 0.3328, 0.4999, 0.0556], ["Si", 0.4999, 0.8337, 0.0549], ["Si", 0.4993, 0.3323, 0.0557], ["Si", 0.6668, 0.6672, 0.0556], ["Si", 0.8333, 0.9996, 0.0553], ["Si", 0.6665, 0.1663, 0.0556], ["Si", 0.8332, 0.5001, 0.056], ["Si", 0.9993, 0.833, 0.0558], ["Si", 0.9995, 0.3333, 0.0555], ["C", 0.1667, 0.5, 0.0696], ["C", 0.3333, 0.8333, 0.0696], ["C", 0.1667, 1.0, 0.0696], ["C", 0.3333, 0.3333, 0.0696], ["C", 0.5, 0.6667, 0.0696], ["C", 0.5, 0.1667, 0.0696], ["C", 0.6667, 0.5, 0.0696], ["C", 0.8333, 0.8333, 0.0696], ["C", 0.6667, 1.0, 0.0696], ["C", 0.8333, 0.3333, 0.0696], ["C", 0.0, 0.6667, 0.0696], ["C", 0.0, 0.1667, 0.0696], ["Si", 0.1667, 0.5, 0.1116], ["Si", 0.3333, 0.8333, 0.1116], ["Si", 0.1667, 1.0, 0.1116], ["Si", 0.3333, 0.3333, 0.1116], ["Si", 0.5, 0.6667, 0.1116], ["Si", 0.5, 0.1667, 0.1116], ["Si", 0.6667, 0.5, 0.1116], ["Si", 0.8333, 0.8333, 0.1116], ["Si", 0.6667, 1.0, 0.1116], ["Si", 0.8333, 0.3333, 0.1116], ["Si", 0.0, 0.6667, 0.1116], ["Si", 0.0, 0.1667, 0.1116], ["C", 0.1667, 0.6667, 0.1255], ["C", 0.3333, 0.0, 0.1255], ["C", 0.1667, 0.1667, 0.1255], ["C", 0.3333, 0.5, 0.1255], ["C", 0.5, 0.8333, 0.1255], ["C", 0.5, 0.3333, 0.1255], ["C", 0.6667, 0.6667, 0.1255], ["C", 0.8333, 0.0, 0.1255], ["C", 0.6667, 0.1667, 0.1255], ["C", 0.8333, 0.5, 0.1255], ["C", 0.0, 0.8333, 0.1255], ["C", 0.0, 0.3333, 0.1255], ["Si", 0.1667, 0.6667, 0.1674], ["Si", 0.3333, 0.0, 0.1674], ["Si", 0.1667, 0.1667, 0.1674], ["Si", 0.3333, 0.5, 0.1674], ["Si", 0.5, 0.8333, 0.1674], ["Si", 0.5, 0.3333, 0.1674], ["Si", 0.6667, 0.6667, 0.1674], ["Si", 0.8333, 0.0, 0.1674], ["Si", 0.6667, 0.1667, 0.1674], ["Si", 0.8333, 0.5, 0.1674], ["Si", 0.0, 0.8333, 0.1674], ["Si", 0.0, 0.3333, 0.1674], ["C", 1.0, 0.5, 0.1812], ["C", 0.1667, 0.8333, 0.1812], ["C", 0.0, 0.0, 0.1812], ["C", 0.1667, 0.3333, 0.1812], ["C", 0.3333, 0.6667, 0.1812], ["C", 0.3333, 0.1667, 0.1812], ["C", 0.5, 0.5, 0.1812], ["C", 0.6667, 0.8333, 0.1812], ["C", 0.5, 1.0, 0.1812], ["C", 0.6667, 0.3333, 0.1812], ["C", 0.8333, 0.6667, 0.1812], ["C", 0.8333, 0.1667, 0.1812], ["Si", 1.0, 0.5, 0.2231], ["Si", 0.1667, 0.8333, 0.2231], ["Si", 0.0, 0.0, 0.2231], ["Si", 0.1667, 0.3333, 0.2231], ["Si", 0.3333, 0.6667, 0.2231], ["Si", 0.3333, 0.1667, 0.2231], ["Si", 0.5, 0.5, 0.2231], ["Si", 0.6667, 0.8333, 0.2231], ["Si", 0.5, 1.0, 0.2231], ["Si", 0.6667, 0.3333, 0.2231], ["Si", 0.8333, 0.6667, 0.2231], ["Si", 0.8333, 0.1667, 0.2231], ["C", 0.1667, 0.6667, 0.2371], ["C", 0.3333, 0.0, 0.2371], ["C", 0.1667, 0.1667, 0.2371], ["C", 0.3333, 0.5, 0.2371], ["C", 0.5, 0.8333, 0.2371], ["C", 0.5, 0.3333, 0.2371], ["C", 0.6667, 0.6667, 0.2371], ["C", 0.8333, 0.0, 0.2371], ["C", 0.6667, 0.1667, 0.2371], ["C", 0.8333, 0.5, 0.2371], ["C", 0.0, 0.8333, 0.2371], ["C", 0.0, 0.3333, 0.2371], ["H", 0.1667, 0.6667, 0.2608], ["H", 0.3333, 0.0, 0.2608], ["H", 0.1667, 0.1667, 0.2608], ["H", 0.3333, 0.5, 0.2608], ["H", 0.5, 0.8333, 0.2608], ["H", 0.5, 0.3333, 0.2608], ["H", 0.6667, 0.6667, 0.2608], ["H", 0.8333, 0.0, 0.2608], ["H", 0.6667, 0.1667, 0.2608], ["H", 0.8333, 0.5, 0.2608], ["H", 0.0, 0.8333, 0.2608], ["H", 0.0, 0.3333, 0.2608], ["O", 0.5107, 0.9362, 0.7969], ["Ga", 0.5813, 0.0392, 0.6813], ["O", 0.6716, 0.3309, 0.6445], ["Ga", 0.2854, 0.3208, 0.8754], ["O", 0.2865, 0.9878, 0.8131], ["O", 0.615, 0.3924, 0.6997], ["O", 0.917, 0.7606, 0.7992], ["O", 0.446, 0.7705, 0.8617], ["O", 0.8284, 0.8533, 0.6919], ["O", 0.5069, 0.6569, 0.9116], ["O", 0.2938, 0.5444, 0.7019], ["O", 0.1417, 0.8135, 0.9631], ["O", 0.9251, 0.5369, 0.792], ["O", 0.0641, 0.1352, 0.9057], ["Ga", 0.173, 0.8475, 0.7241], ["O", 0.5444, 0.6531, 0.8096], ["O", 0.0101, 0.8054, 0.8599], ["Ti", 0.85, 0.3387, 0.6635], ["O", 0.5288, 0.4976, 0.6451], ["Ga", 0.4227, 0.6485, 0.7785], ["O", 0.2162, 0.6777, 0.9076], ["O", 0.396, 0.2151, 0.7479], ["O", 0.7219, 0.742, 0.8622], ["O", 0.6648, 0.5036, 0.9102], ["O", 0.8492, 0.8614, 0.9132], ["Ti", 0.0015, 0.9746, 0.8826], ["Ga", 0.5598, 0.246, 0.7281], ["O", 0.9881, 0.3193, 0.8313], ["O", 0.6727, 0.9902, 0.8465], ["Ti", 0.8638, 0.6367, 0.7629], ["O", 0.4925, 0.9956, 0.6444], ["O", 0.8269, 0.1614, 0.9634], ["Ga", 0.3688, 0.7232, 0.6829], ["O", 0.5051, 0.4992, 0.966], ["O", 0.3445, 0.3381, 0.6918], ["O", 0.4641, 0.1231, 0.6918], ["Ti", 0.811, 0.4756, 0.9335], ["O", 0.9639, 0.6471, 0.9162], ["O", 0.2301, 0.4639, 0.8705], ["Ga", 0.8996, 0.2111, 0.7187], ["O", 0.2189, 0.1369, 0.8617], ["O", 0.154, 0.9738, 0.6982], ["O", 0.3364, 0.6642, 0.6448], ["O", 0.0193, 0.9955, 0.963], ["O", 0.7724, 0.3123, 0.9157], ["O", 0.5925, 0.6397, 0.7033], ["Ti", 0.2927, 0.1064, 0.7778], ["Ga", 0.3112, 0.8483, 0.7937], ["Ga", 0.5019, 0.4914, 0.9278], ["O", 0.0024, 0.6959, 0.7367], ["O", 0.1714, 0.847, 0.6429], ["Ga", 0.6669, 0.5562, 0.8709], ["O", 0.743, 0.1996, 0.6959], ["O", 0.4136, 0.4962, 0.7588], ["O", 0.6346, 0.1567, 0.7526], ["O", 0.1551, 0.3118, 0.9639], ["O", 0.0064, 0.0119, 0.6437], ["O", 0.0951, 0.6236, 0.8467], ["Ga", 0.921, 0.9226, 0.7824], ["O", 0.3229, 0.9169, 0.8747], ["Ti", 0.6934, 0.828, 0.7242], ["O", 0.5131, 0.0269, 0.9622], ["Ti", 0.4928, 0.3264, 0.6696], ["Ga", 0.3297, 0.0621, 0.8509], ["O", 0.5346, 0.1534, 0.8574], ["Ti", 0.1665, 0.3623, 0.6825], ["O", 0.9415, 0.0436, 0.8487], ["O", 0.7843, 0.0201, 0.7342], ["O", 0.6701, 0.8314, 0.963], ["O", 0.1669, 0.3386, 0.6437], ["O", 0.6807, 0.3409, 0.9644], ["O", 0.9336, 0.309, 0.7541], ["Ga", 0.3464, 0.6349, 0.8915], ["Ga", 0.6296, 0.2984, 0.8293], ["O", 0.9885, 0.5052, 0.9627], ["Ti", 0.8554, 0.1211, 0.8295], ["Ga", 0.4467, 0.446, 0.8166], ["Ga", 0.6661, 0.8412, 0.9239], ["O", 0.8137, 0.0134, 0.7936], ["O", 0.2656, 0.4216, 0.8142], ["Ga", 0.1247, 0.7548, 0.8831], ["O", 0.5582, 0.8664, 0.6946], ["O", 0.2681, 0.6594, 0.7957], ["Ga", 0.4235, 0.4889, 0.7196], ["O", 0.2715, 0.9258, 0.7596], ["O", 0.5501, 0.8087, 0.7541], ["Ti", 0.7007, 0.7017, 0.6658], ["O", 0.8354, 0.1882, 0.6424], ["O", 0.0422, 0.1752, 0.7006], ["O", 0.6141, 0.9752, 0.9079], ["O", 0.313, 0.1679, 0.963], ["Ti", 0.1776, 0.1879, 0.9413], ["O", 0.3462, 0.1635, 0.6445], ["O", 0.7291, 0.4417, 0.7539], ["Ti", 0.5242, 0.9729, 0.8734], ["Ga", 0.6053, 0.7826, 0.8414], ["Ti", 0.9758, 0.8225, 0.9382], ["Ga", 0.0124, 0.0038, 0.6832], ["Ti", 0.6483, 0.0054, 0.7697], ["O", 0.823, 0.6696, 0.6437], ["Ga", 0.9443, 0.6523, 0.8302], ["O", 0.47, 0.2885, 0.8078], ["O", 0.0047, 0.3832, 0.6913], ["O", 0.6615, 0.8116, 0.6423], ["Ti", 0.1558, 0.4862, 0.8319], ["O", 0.7535, 0.491, 0.8432], ["O", 0.8032, 0.7846, 0.7527], ["Ga", 0.2922, 0.9815, 0.6692], ["O", 0.2848, 0.8268, 0.6958], ["O", 0.4728, 0.438, 0.8581], ["O", 0.332, 0.3354, 0.9149], ["O", 0.1127, 0.9198, 0.9094], ["Ga", 0.1597, 0.6598, 0.9466], ["O", 0.8359, 0.6628, 0.9633], ["O", 0.9808, 0.4902, 0.6418], ["O", 0.3128, 0.6574, 0.9636], ["Ga", 0.6793, 0.1645, 0.9442], ["O", 0.7365, 0.2348, 0.8078], ["O", 0.1083, 0.0651, 0.7755], ["Ti", 0.8185, 0.3522, 0.7744]]}, "definitions": "The barrier for holes is the channel's valence edge less the insulator's, and that for electrons is the insulator's conduction edge less the channel's. By our own rule, the glass's valence edge passes over one filled level for every 20 anions, which in oxides usually puts it 0.2 to 0.7 eV under the highest, and with nitrogen can put it further. Its conduction edge passes over up to as many empty levels that are spread over fewer than ten atoms.", "run_times": ["r²SCAN and HSE06 on the channel's crystal (8 atoms): 8 s on 16 vCPUs (Intel Xeon).", "melt, quench and vibrations of the glass with PET-MAD, 6 runs (116 atoms): 2,229 to 3,043 s each on 4 vCPUs (AMD EPYC).", "r²SCAN relaxation of the glass in the DFT code, 6 runs (116 atoms): 221 to 448 s each on 16 vCPUs (AMD EPYC).", "levels of the glass in the DFT code, once with HSE06 and twice with dielectric-dependent PBE0, 6 runs (116 atoms): 527 to 951 s each on 16 vCPUs (AMD EPYC, Intel Xeon).", "melt and quench of the insulator on the channel with PET-MAD, 10 runs (288 atoms): 1,259 to 1,752 s each on 16 vCPUs (AMD EPYC).", "r²SCAN relaxation of the stack in the DFT code, 10 runs (384 atoms): 227 to 689 s each on 16 vCPUs (AMD EPYC, Intel Xeon)."]}